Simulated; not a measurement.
{"formula": "Pd2ScF8", "space_group": "C2/m", "property": "electric field gradients and quadrupole couplings", "method": {"name": "r²SCAN", "program": "dft", "known_error": "In our tests on 74 crystals, none a known magnet or with a U, 83 quadrupole couplings lay typically 10% from the measured ones, but small ones can be far off, and in four salts with nearly degenerate d orbitals Fe's Mössbauer splittings were mostly 1.6 to 3 times too large."}, "notes": ["The gradients are for atoms at rest. Vzz is the tensor's principal value of largest size. A coupling is the size of eQVzz/h, for the isotope's tabulated quadrupole moment Q (Stone, IAEA, INDC(NDS)-0833, 2021). A site's number counts its element's sites in the structure's order.", "The gradients are those of the magnetic state, whose order, uneven filling of the orbitals or slight distortion can give a site a gradient or an asymmetry that the structure's symmetry forbids. Where it makes a site's atoms differ, the largest is given. An NQR line leaves out the hyperfine field of that order, which would split it.", "The remaining notes are on the crystal's structure and ground state.", "Without a U, r²SCAN can turn an insulating oxide or halide with moments into a metal.", "r²SCAN can give a metal moments that are too large, or that the real one lacks, and can choose the wrong order."], "caution": "Some of these results are doubtful; see the notes after them.", "structure": {"cell": {"a": 9.032, "b": 6.772, "c": 4.881, "beta": 98.42}, "sites": [["Pd", "4i", 0.3772, 0, 0.7456], ["Sc", "2a", 0, 0, 0], ["F", "4i", 0.1588, 0, 0.7525], ["F", "4i", 0.4082, 0, 0.2576], ["F", "8j", 0.118, 0.2083, 0.2397]], "relaxed_in": "r²SCAN", "starting_structure": "a calculated one from the Alexandria database"}, "values": {"sites": {"Pd": {"Vzz_1e21_V_per_m2": null}, "Sc": {"Vzz_1e21_V_per_m2": -1.27, "asymmetry": 0.77, "Vzz_axis": "at 18° to its shortest bond (to F)", "isotope": "45Sc", "quadrupole_coupling_size_MHz": 6.76, "highest_NQR_line_MHz": 1.36}, "F1": {"Vzz_1e21_V_per_m2": 15.0, "asymmetry": 0.11}, "F2": {"Vzz_1e21_V_per_m2": 15.9, "asymmetry": 0.8}, "F3": {"Vzz_1e21_V_per_m2": 15.0, "asymmetry": 0.2}}}, "ground_state": {"method": "r²SCAN", "program": "dft", "energy_above_hull_meV_per_atom": 80, "magnetic_order": "antiferromagnetic"}, "notes_on_the_results": {"notes": ["In 10²¹ V/m², Vzz comes out as −22.2 (asymmetry 0.09) at Pd. That isn't given as a value, since it's what is left of large parts that cancel, on which our codes have disagreed.", "At F1, F2 and F3, a coarser mesh of k-points may change the gradient by up to a quarter, or by 0.04 × 10²¹ V/m² where it is small.", "The remaining notes are on the crystal's structure and ground state.", "The ground state's Fermi level lies about 0.5 eV below a gap of about 0.3 eV, with 2 holes between them for every 22 atoms."]}, "run_times": {"this_property": ["r²SCAN single point with electric field gradients, 2 runs (22 atoms, spin-polarised): 96 s (320 k-points) and 3.2 min (660 k-points) on 16 vCPUs (AMD EPYC)."]}}